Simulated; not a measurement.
{"material": "amorphous Sc₀.₇Hf₀.₃O₁N₀.₄₃ on 4H-SiC", "family": "amorphous insulators on GaN and silicon carbide", "design": {"channel": "4H-SiC", "host": "Sc", "guest": "Hf", "share": 0.3, "nitrogen": 0.3}, "what": "one periodic stack of amorphous Sc₀.₇Hf₀.₃O₁N₀.₄₃ and 4H-SiC(0001), with two interfaces", "formula": "Hf12Sc28C120H24N20O48Si120", "method": "Quenched from the melt with the learned potential PET-MAD, and partly relaxed in r²SCAN with the channel's inner planes held. The barriers use this stack's line-up, HSE06 edges for the channel, and dielectric-dependent PBE0 edges for the vibrating glass. The channel is two mirrored halves, whose backs are capped with hydrogen and face each other across a gap.", "check_against_measurements": {"summary": "Barriers for holes were compared with 18 photoemission values from three groups, mostly of simple oxides on GaN. A change of insulator within one group's values was 0.63 eV off, against 1.03 eV for predicting no change, but among the metal oxides alone it was hardly better than predicting no change. Barriers for electrons failed the same check (1.6 eV off, no better than no change), and oxynitrides, the interface's own dipole and the other properties are unchecked.", "properties": {"barrier for holes": {"bar": "missed, with an error in a change of 0.63 eV, where 0.5 was allowed and predicting no change gives 1.03", "least_change_taken_as_resolved": "0.65 eV"}}, "failed": {"barrier for electrons": "an error in a change of 1.63 eV, against a bar of 0.50 and 1.60 for predicting no change"}}, "known_limit": "Against 12 measured cases on GaN and SiC, ten of this method's conduction edges were within about 0.8 eV, as often high as low. MgO's was about 3 eV too low, and that of an oxide of Al and Ti 1.5 eV too high. So a change in the barrier for electrons between insulators was no better than predicting none.", "caveats": ["By our own rule, a cell is partly crystallised if its cations' strongest Bragg peak is over half a perfect crystal's. Glassy ones have 0.15 to 0.4 of it, and some lie between.", "The hybrid's gaps of these glasses can miss those of real films by about 2 eV either way. Silica's is 9.9 eV against a measured 8.9 (Afanas'ev and Stesmans, 2000), and MgO's barriers on GaN are 2.3 eV for holes and 0.1 for electrons, against a measured 1.2 and 2.8 (Supardan and colleagues, 2019)."], "quench_ps": 13.8, "partly_crystallised": false, "strongest_bragg_peak_of_the_cations": 0.447, "barriers_ev": {"electrons": -0.0, "holes": 1.087}, "r2scan_gap_at_one_k_point_ev": 2.16, "largest_force_left_ev_angstrom": 0.041, "structure_from_learned_potential": {"lattice_angstrom": [[9.228, 5.328, 0.0], [-9.228, 5.328, 0.0], [0.0, 0.0, 43.758]], "sites_fractional": [["Si", 0.0029, 0.5016, 0.6264], ["Si", 0.1706, 0.8348, 0.6275], ["Si", 0.0039, 0.0018, 0.6291], ["Si", 0.172, 0.3373, 0.6265], ["Si", 0.3363, 0.6665, 0.6248], ["Si", 0.3376, 0.1683, 0.6269], ["Si", 0.5044, 0.5004, 0.6257], ["Si", 0.6694, 0.8339, 0.6279], ["Si", 0.5021, 0.0003, 0.6244], ["Si", 0.6676, 0.3311, 0.6259], ["Si", 0.835, 0.6644, 0.6273], ["Si", 0.8338, 0.1693, 0.6291], ["C", 0.169, 0.6679, 0.612], ["C", 0.3351, 0.001, 0.6118], ["C", 0.1695, 0.1681, 0.6131], ["C", 0.3379, 0.501, 0.6114], ["C", 0.5032, 0.8338, 0.6118], ["C", 0.5026, 0.3336, 0.6119], ["C", 0.6703, 0.668, 0.6127], ["C", 0.8364, 0.0026, 0.6139], ["C", 0.6693, 0.1669, 0.6119], ["C", 0.8347, 0.499, 0.6122], ["C", 0.0017, 0.8334, 0.6135], ["C", 0.0017, 0.3336, 0.613], ["Si", 0.1667, 0.667, 0.5688], ["Si", 0.3331, 0.0001, 0.5687], ["Si", 0.1667, 0.1666, 0.5694], ["Si", 0.334, 0.4999, 0.5685], ["Si", 0.5009, 0.8335, 0.5686], ["Si", 0.5001, 0.3332, 0.5687], ["Si", 0.6676, 0.6673, 0.5691], ["Si", 0.8341, 0.0008, 0.5698], ["Si", 0.6676, 0.1668, 0.5687], ["Si", 0.8336, 0.4999, 0.5689], ["Si", 0.0, 0.8335, 0.5696], ["Si", 0.9998, 0.3328, 0.5693], ["C", 0.1667, 0.5, 0.5545], ["C", 0.3333, 0.8333, 0.5545], ["C", 0.1667, 1.0, 0.5545], ["C", 0.3333, 0.3333, 0.5545], ["C", 0.5, 0.6667, 0.5545], ["C", 0.5, 0.1667, 0.5545], ["C", 0.6667, 0.5, 0.5545], ["C", 0.8333, 0.8333, 0.5545], ["C", 0.6667, 1.0, 0.5545], ["C", 0.8333, 0.3333, 0.5545], ["C", 0.0, 0.6667, 0.5545], ["C", 0.0, 0.1667, 0.5545], ["Si", 0.1667, 0.5, 0.5112], ["Si", 0.3333, 0.8333, 0.5112], ["Si", 0.1667, 1.0, 0.5112], ["Si", 0.3333, 0.3333, 0.5112], ["Si", 0.5, 0.6667, 0.5112], ["Si", 0.5, 0.1667, 0.5112], ["Si", 0.6667, 0.5, 0.5112], ["Si", 0.8333, 0.8333, 0.5112], ["Si", 0.6667, 1.0, 0.5112], ["Si", 0.8333, 0.3333, 0.5112], ["Si", 0.0, 0.6667, 0.5112], ["Si", 0.0, 0.1667, 0.5112], ["C", 0.1667, 0.6667, 0.4968], ["C", 0.3333, 0.0, 0.4968], ["C", 0.1667, 0.1667, 0.4968], ["C", 0.3333, 0.5, 0.4968], ["C", 0.5, 0.8333, 0.4968], ["C", 0.5, 0.3333, 0.4968], ["C", 0.6667, 0.6667, 0.4968], ["C", 0.8333, 0.0, 0.4968], ["C", 0.6667, 0.1667, 0.4968], ["C", 0.8333, 0.5, 0.4968], ["C", 0.0, 0.8333, 0.4968], ["C", 0.0, 0.3333, 0.4968], ["Si", 0.1667, 0.6667, 0.4536], ["Si", 0.3333, 0.0, 0.4536], ["Si", 0.1667, 0.1667, 0.4536], ["Si", 0.3333, 0.5, 0.4536], ["Si", 0.5, 0.8333, 0.4536], ["Si", 0.5, 0.3333, 0.4536], ["Si", 0.6667, 0.6667, 0.4536], ["Si", 0.8333, 0.0, 0.4536], ["Si", 0.6667, 0.1667, 0.4536], ["Si", 0.8333, 0.5, 0.4536], ["Si", 0.0, 0.8333, 0.4536], ["Si", 0.0, 0.3333, 0.4536], ["C", 1.0, 0.5, 0.4394], ["C", 0.1667, 0.8333, 0.4394], ["C", 0.0, 0.0, 0.4394], ["C", 0.1667, 0.3333, 0.4394], ["C", 0.3333, 0.6667, 0.4394], ["C", 0.3333, 0.1667, 0.4394], ["C", 0.5, 0.5, 0.4394], ["C", 0.6667, 0.8333, 0.4394], ["C", 0.5, 1.0, 0.4394], ["C", 0.6667, 0.3333, 0.4394], ["C", 0.8333, 0.6667, 0.4394], ["C", 0.8333, 0.1667, 0.4394], ["Si", 1.0, 0.5, 0.3961], ["Si", 0.1667, 0.8333, 0.3961], ["Si", 0.0, 0.0, 0.3961], ["Si", 0.1667, 0.3333, 0.3961], ["Si", 0.3333, 0.6667, 0.3961], ["Si", 0.3333, 0.1667, 0.3961], ["Si", 0.5, 0.5, 0.3961], ["Si", 0.6667, 0.8333, 0.3961], ["Si", 0.5, 1.0, 0.3961], ["Si", 0.6667, 0.3333, 0.3961], ["Si", 0.8333, 0.6667, 0.3961], ["Si", 0.8333, 0.1667, 0.3961], ["C", 0.1667, 0.6667, 0.3817], ["C", 0.3333, 0.0, 0.3817], ["C", 0.1667, 0.1667, 0.3817], ["C", 0.3333, 0.5, 0.3817], ["C", 0.5, 0.8333, 0.3817], ["C", 0.5, 0.3333, 0.3817], ["C", 0.6667, 0.6667, 0.3817], ["C", 0.8333, 0.0, 0.3817], ["C", 0.6667, 0.1667, 0.3817], ["C", 0.8333, 0.5, 0.3817], ["C", 0.0, 0.8333, 0.3817], ["C", 0.0, 0.3333, 0.3817], ["H", 0.1667, 0.6667, 0.3572], ["H", 0.3333, 0.0, 0.3572], ["H", 0.1667, 0.1667, 0.3572], ["H", 0.3333, 0.5, 0.3572], ["H", 0.5, 0.8333, 0.3572], ["H", 0.5, 0.3333, 0.3572], ["H", 0.6667, 0.6667, 0.3572], ["H", 0.8333, 0.0, 0.3572], ["H", 0.6667, 0.1667, 0.3572], ["H", 0.8333, 0.5, 0.3572], ["H", 0.0, 0.8333, 0.3572], ["H", 0.0, 0.3333, 0.3572], ["Si", 0.9989, 0.5045, 0.9999], ["Si", 0.1649, 0.8379, 0.0002], ["Si", 0.0003, 0.0054, 0.0001], ["Si", 0.1631, 0.3389, 0.9981], ["Si", 0.3317, 0.6712, 0.9997], ["Si", 0.3311, 0.1712, 0.0001], ["Si", 0.4983, 0.5062, 0.0008], ["Si", 0.6668, 0.8402, 0.0002], ["Si", 0.498, 0.0071, 0.9992], ["Si", 0.6651, 0.3373, 0.9998], ["Si", 0.8342, 0.6743, 0.9994], ["Si", 0.833, 0.1724, 0.0012], ["C", 0.1664, 0.6705, 0.0144], ["C", 0.3324, 0.0055, 0.0144], ["C", 0.1663, 0.1728, 0.0137], ["C", 0.332, 0.5047, 0.0138], ["C", 0.4991, 0.8385, 0.0134], ["C", 0.499, 0.3385, 0.014], ["C", 0.6659, 0.6721, 0.0138], ["C", 0.8324, 0.0038, 0.0146], ["C", 0.6648, 0.1716, 0.0145], ["C", 0.8313, 0.5049, 0.0134], ["C", 0.9987, 0.8373, 0.0145], ["C", 0.9991, 0.338, 0.0146], ["Si", 0.1668, 0.6671, 0.0574], ["Si", 0.3332, 0.0011, 0.0574], ["Si", 0.1666, 0.1678, 0.0572], ["Si", 0.3328, 0.5007, 0.0573], ["Si", 0.4998, 0.8342, 0.0572], ["Si", 0.4997, 0.334, 0.0575], ["Si", 0.6666, 0.6678, 0.0575], ["Si", 0.8331, 0.0004, 0.0577], ["Si", 0.6662, 0.1676, 0.0575], ["Si", 0.8331, 0.5008, 0.0572], ["Si", 0.9998, 0.8338, 0.0575], ["Si", 0.0002, 0.3342, 0.0574], ["C", 0.1667, 0.5, 0.0718], ["C", 0.3333, 0.8333, 0.0718], ["C", 0.1667, 1.0, 0.0718], ["C", 0.3333, 0.3333, 0.0718], ["C", 0.5, 0.6667, 0.0718], ["C", 0.5, 0.1667, 0.0718], ["C", 0.6667, 0.5, 0.0718], ["C", 0.8333, 0.8333, 0.0718], ["C", 0.6667, 1.0, 0.0718], ["C", 0.8333, 0.3333, 0.0718], ["C", 0.0, 0.6667, 0.0718], ["C", 0.0, 0.1667, 0.0718], ["Si", 0.1667, 0.5, 0.1151], ["Si", 0.3333, 0.8333, 0.1151], ["Si", 0.1667, 1.0, 0.1151], ["Si", 0.3333, 0.3333, 0.1151], ["Si", 0.5, 0.6667, 0.1151], ["Si", 0.5, 0.1667, 0.1151], ["Si", 0.6667, 0.5, 0.1151], ["Si", 0.8333, 0.8333, 0.1151], ["Si", 0.6667, 1.0, 0.1151], ["Si", 0.8333, 0.3333, 0.1151], ["Si", 0.0, 0.6667, 0.1151], ["Si", 0.0, 0.1667, 0.1151], ["C", 0.1667, 0.6667, 0.1295], ["C", 0.3333, 0.0, 0.1295], ["C", 0.1667, 0.1667, 0.1295], ["C", 0.3333, 0.5, 0.1295], ["C", 0.5, 0.8333, 0.1295], ["C", 0.5, 0.3333, 0.1295], ["C", 0.6667, 0.6667, 0.1295], ["C", 0.8333, 0.0, 0.1295], ["C", 0.6667, 0.1667, 0.1295], ["C", 0.8333, 0.5, 0.1295], ["C", 0.0, 0.8333, 0.1295], ["C", 0.0, 0.3333, 0.1295], ["Si", 0.1667, 0.6667, 0.1726], ["Si", 0.3333, 0.0, 0.1726], ["Si", 0.1667, 0.1667, 0.1726], ["Si", 0.3333, 0.5, 0.1726], ["Si", 0.5, 0.8333, 0.1726], ["Si", 0.5, 0.3333, 0.1726], ["Si", 0.6667, 0.6667, 0.1726], ["Si", 0.8333, 0.0, 0.1726], ["Si", 0.6667, 0.1667, 0.1726], ["Si", 0.8333, 0.5, 0.1726], ["Si", 0.0, 0.8333, 0.1726], ["Si", 0.0, 0.3333, 0.1726], ["C", 1.0, 0.5, 0.1869], ["C", 0.1667, 0.8333, 0.1869], ["C", 0.0, 0.0, 0.1869], ["C", 0.1667, 0.3333, 0.1869], ["C", 0.3333, 0.6667, 0.1869], ["C", 0.3333, 0.1667, 0.1869], ["C", 0.5, 0.5, 0.1869], ["C", 0.6667, 0.8333, 0.1869], ["C", 0.5, 1.0, 0.1869], ["C", 0.6667, 0.3333, 0.1869], ["C", 0.8333, 0.6667, 0.1869], ["C", 0.8333, 0.1667, 0.1869], ["Si", 1.0, 0.5, 0.2302], ["Si", 0.1667, 0.8333, 0.2302], ["Si", 0.0, 0.0, 0.2302], ["Si", 0.1667, 0.3333, 0.2302], ["Si", 0.3333, 0.6667, 0.2302], ["Si", 0.3333, 0.1667, 0.2302], ["Si", 0.5, 0.5, 0.2302], ["Si", 0.6667, 0.8333, 0.2302], ["Si", 0.5, 1.0, 0.2302], ["Si", 0.6667, 0.3333, 0.2302], ["Si", 0.8333, 0.6667, 0.2302], ["Si", 0.8333, 0.1667, 0.2302], ["C", 0.1667, 0.6667, 0.2446], ["C", 0.3333, 0.0, 0.2446], ["C", 0.1667, 0.1667, 0.2446], ["C", 0.3333, 0.5, 0.2446], ["C", 0.5, 0.8333, 0.2446], ["C", 0.5, 0.3333, 0.2446], ["C", 0.6667, 0.6667, 0.2446], ["C", 0.8333, 0.0, 0.2446], ["C", 0.6667, 0.1667, 0.2446], ["C", 0.8333, 0.5, 0.2446], ["C", 0.0, 0.8333, 0.2446], ["C", 0.0, 0.3333, 0.2446], ["H", 0.1667, 0.6667, 0.269], ["H", 0.3333, 0.0, 0.269], ["H", 0.1667, 0.1667, 0.269], ["H", 0.3333, 0.5, 0.269], ["H", 0.5, 0.8333, 0.269], ["H", 0.5, 0.3333, 0.269], ["H", 0.6667, 0.6667, 0.269], ["H", 0.8333, 0.0, 0.269], ["H", 0.6667, 0.1667, 0.269], ["H", 0.8333, 0.5, 0.269], ["H", 0.0, 0.8333, 0.269], ["H", 0.0, 0.3333, 0.269], ["Hf", 0.8355, 0.0536, 0.7595], ["Sc", 0.8306, 0.9968, 0.6886], ["O", 0.6624, 0.4622, 0.7798], ["N", 0.1781, 0.8381, 0.6674], ["O", 0.3161, 0.8522, 0.8498], ["Hf", 0.6342, 0.1454, 0.6957], ["O", 0.3358, 0.5173, 0.9066], ["O", 0.1682, 0.84, 0.9636], ["O", 0.6647, 0.0287, 0.8463], ["Sc", 0.3542, 0.833, 0.6884], ["O", 0.9794, 0.8532, 0.8985], ["O", 0.8262, 0.6124, 0.7268], ["N", 0.1759, 0.5521, 0.8353], ["Sc", 0.3635, 0.1784, 0.8249], ["Sc", 0.024, 0.3506, 0.6908], ["O", 0.8295, 0.6415, 0.6653], ["O", 0.838, 0.2687, 0.7769], ["O", 0.6443, 0.1511, 0.9046], ["O", 0.1883, 0.0354, 0.8485], ["Sc", 0.6684, 0.5103, 0.9357], ["N", 0.8458, 0.3437, 0.8369], ["O", 0.279, 0.1627, 0.7347], ["O", 0.6595, 0.3205, 0.6637], ["Sc", 0.16, 0.2606, 0.7489], ["N", 0.9884, 0.6937, 0.8486], ["O", 0.8231, 0.1664, 0.9641], ["O", 0.9994, 0.5073, 0.9629], ["O", 0.0069, 0.507, 0.6642], ["Sc", 0.8359, 0.4403, 0.7508], ["Hf", 0.8565, 0.178, 0.8736], ["Sc", 0.499, 0.3017, 0.7495], ["Sc", 0.3198, 0.3426, 0.9359], ["O", 0.3354, 0.6766, 0.961], ["Sc", 0.5021, 0.6848, 0.9308], ["O", 0.9742, 0.1639, 0.7233], ["Sc", 0.4975, 0.016, 0.8712], ["N", 0.971, 0.6066, 0.784], ["O", 0.6713, 0.8358, 0.6652], ["Hf", 0.1539, 0.7301, 0.8105], ["N", 0.498, 0.0144, 0.9599], ["Hf", 0.1467, 0.8525, 0.8773], ["N", 0.4973, 0.3547, 0.9095], ["Hf", 0.1152, 0.481, 0.931], ["O", 0.687, 0.011, 0.7226], ["O", 0.8258, 0.8656, 0.8342], ["Hf", 0.0117, 0.3255, 0.8079], ["O", 0.3429, 0.6668, 0.6625], ["Hf", 0.6799, 0.0304, 0.9359], ["N", 0.8135, 0.8483, 0.7577], ["Sc", 0.6592, 0.4782, 0.6918], ["Sc", 0.8188, 0.7359, 0.8673], ["O", 0.2075, 0.4248, 0.7193], ["N", 0.6553, 0.3097, 0.7232], ["O", 0.0107, 0.5038, 0.7224], ["N", 0.4911, 0.6675, 0.8491], ["Hf", 0.4888, 0.1787, 0.9309], ["Sc", 0.8069, 0.5133, 0.8191], ["Sc", 0.869, 0.8696, 0.9331], ["Sc", 0.6328, 0.8376, 0.8208], ["O", 0.5022, 0.9997, 0.6626], ["O", 0.3386, 0.003, 0.9048], ["Hf", 0.3545, 0.5391, 0.812], ["Sc", 0.3754, 0.5315, 0.6917], ["O", 0.668, 0.8458, 0.9607], ["O", 0.3409, 0.1633, 0.6644], ["Sc", 0.2909, 0.973, 0.7569], ["O", 0.0037, 0.1894, 0.8444], ["O", 0.4873, 0.8407, 0.9077], ["N", 0.9739, 0.3549, 0.8992], ["Sc", 0.6616, 0.1661, 0.8111], ["O", 0.1204, 0.9119, 0.7912], ["N", 0.8259, 0.1753, 0.6696], ["O", 0.5234, 0.1754, 0.8439], ["O", 0.8239, 0.6815, 0.9617], ["N", 0.1668, 0.3541, 0.9595], ["O", 0.9947, 0.0016, 0.9632], ["O", 0.8172, 0.0134, 0.9054], ["Sc", 0.639, 0.6318, 0.7582], ["N", 0.5154, 0.6862, 0.7837], ["Sc", 0.9994, 0.6654, 0.6927], ["O", 0.5008, 0.5138, 0.9616], ["Sc", 0.3066, 0.8342, 0.936], ["O", 0.186, 0.3615, 0.6639], ["N", 0.1913, 0.4344, 0.7795], ["Sc", 0.4969, 0.4876, 0.8703], ["O", 0.6494, 0.9901, 0.787], ["O", 0.4483, 0.1505, 0.7844], ["N", 0.0182, 0.1451, 0.7862], ["O", 0.385, 0.7038, 0.7207], ["Hf", 0.9651, 0.78, 0.758], ["Sc", 0.3296, 0.679, 0.872], ["O", 0.5103, 0.4977, 0.6637], ["Sc", 0.0229, 0.0214, 0.8215], ["N", 0.1157, 0.8519, 0.7256], ["Sc", 0.0072, 0.5115, 0.8669], ["O", 0.4354, 0.9949, 0.7218], ["O", 0.5142, 0.4864, 0.7251], ["N", 0.3014, 0.7913, 0.7754], ["O", 0.6526, 0.3385, 0.9615], ["N", 0.162, 0.6769, 0.9018], ["O", 0.6752, 0.6746, 0.9082], ["Hf", 0.1823, 0.0193, 0.6913], ["O", 0.3783, 0.3741, 0.8316], ["Sc", 0.1995, 0.5807, 0.7478], ["Sc", 0.4985, 0.8494, 0.7546], ["O", 0.3412, 0.1855, 0.9618], ["O", 0.6863, 0.5369, 0.8522], ["N", 0.0118, 0.0037, 0.6688]]}, "structure_after_r2scan": {"lattice_angstrom": [[9.228, 5.328, 0.0], [-9.228, 5.328, 0.0], [0.0, 0.0, 43.758]], "sites_fractional": [["Si", 0.0019, 0.4984, 0.6261], ["Si", 0.1691, 0.8311, 0.6274], ["Si", 0.0029, 0.9981, 0.6287], ["Si", 0.171, 0.3344, 0.6262], ["Si", 0.3353, 0.6634, 0.6247], ["Si", 0.3357, 0.1647, 0.6266], ["Si", 0.5033, 0.4974, 0.6256], ["Si", 0.6676, 0.8305, 0.6274], ["Si", 0.5005, 0.9971, 0.6243], ["Si", 0.6659, 0.3277, 0.6258], ["Si", 0.8333, 0.6608, 0.6271], ["Si", 0.8324, 0.1658, 0.6288], ["C", 0.1682, 0.6649, 0.6119], ["C", 0.334, 0.998, 0.6117], ["C", 0.1685, 0.1656, 0.6128], ["C", 0.3371, 0.4984, 0.6113], ["C", 0.5019, 0.8311, 0.6116], ["C", 0.5012, 0.3308, 0.6119], ["C", 0.6692, 0.6651, 0.6125], ["C", 0.8353, 0.9996, 0.6137], ["C", 0.6677, 0.1637, 0.6118], ["C", 0.8335, 0.4958, 0.6121], ["C", 0.0004, 0.83, 0.6133], ["C", 0.0007, 0.3309, 0.6128], ["Si", 0.1667, 0.6666, 0.5688], ["Si", 0.3329, 0.9994, 0.5687], ["Si", 0.1666, 0.1662, 0.5693], ["Si", 0.334, 0.4995, 0.5684], ["Si", 0.5006, 0.8329, 0.5686], ["Si", 0.4999, 0.3326, 0.5687], ["Si", 0.6675, 0.6667, 0.5691], ["Si", 0.834, 0.0003, 0.5698], ["Si", 0.6673, 0.1662, 0.5687], ["Si", 0.8333, 0.4993, 0.5689], ["Si", 0.9998, 0.8327, 0.5696], ["Si", 0.9995, 0.3322, 0.5692], ["C", 0.1667, 0.5, 0.5545], ["C", 0.3333, 0.8333, 0.5545], ["C", 0.1667, 1.0, 0.5545], ["C", 0.3333, 0.3333, 0.5545], ["C", 0.5, 0.6667, 0.5545], ["C", 0.5, 0.1667, 0.5545], ["C", 0.6667, 0.5, 0.5545], ["C", 0.8333, 0.8333, 0.5545], ["C", 0.6667, 1.0, 0.5545], ["C", 0.8333, 0.3333, 0.5545], ["C", 0.0, 0.6667, 0.5545], ["C", 0.0, 0.1667, 0.5545], ["Si", 0.1667, 0.5, 0.5112], ["Si", 0.3333, 0.8333, 0.5112], ["Si", 0.1667, 1.0, 0.5112], ["Si", 0.3333, 0.3333, 0.5112], ["Si", 0.5, 0.6667, 0.5112], ["Si", 0.5, 0.1667, 0.5112], ["Si", 0.6667, 0.5, 0.5112], ["Si", 0.8333, 0.8333, 0.5112], ["Si", 0.6667, 1.0, 0.5112], ["Si", 0.8333, 0.3333, 0.5112], ["Si", 0.0, 0.6667, 0.5112], ["Si", 0.0, 0.1667, 0.5112], ["C", 0.1667, 0.6667, 0.4968], ["C", 0.3333, 0.0, 0.4968], ["C", 0.1667, 0.1667, 0.4968], ["C", 0.3333, 0.5, 0.4968], ["C", 0.5, 0.8333, 0.4968], ["C", 0.5, 0.3333, 0.4968], ["C", 0.6667, 0.6667, 0.4968], ["C", 0.8333, 0.0, 0.4968], ["C", 0.6667, 0.1667, 0.4968], ["C", 0.8333, 0.5, 0.4968], ["C", 0.0, 0.8333, 0.4968], ["C", 0.0, 0.3333, 0.4968], ["Si", 0.1667, 0.6667, 0.4536], ["Si", 0.3333, 0.0, 0.4536], ["Si", 0.1667, 0.1667, 0.4536], ["Si", 0.3333, 0.5, 0.4536], ["Si", 0.5, 0.8333, 0.4536], ["Si", 0.5, 0.3333, 0.4536], ["Si", 0.6667, 0.6667, 0.4536], ["Si", 0.8333, 0.0, 0.4536], ["Si", 0.6667, 0.1667, 0.4536], ["Si", 0.8333, 0.5, 0.4536], ["Si", 0.0, 0.8333, 0.4536], ["Si", 0.0, 0.3333, 0.4536], ["C", 1.0, 0.5, 0.4394], ["C", 0.1667, 0.8333, 0.4394], ["C", 0.0, 0.0, 0.4394], ["C", 0.1667, 0.3333, 0.4394], ["C", 0.3333, 0.6667, 0.4394], ["C", 0.3333, 0.1667, 0.4394], ["C", 0.5, 0.5, 0.4394], ["C", 0.6667, 0.8333, 0.4394], ["C", 0.5, 1.0, 0.4394], ["C", 0.6667, 0.3333, 0.4394], ["C", 0.8333, 0.6667, 0.4394], ["C", 0.8333, 0.1667, 0.4394], ["Si", 1.0, 0.5, 0.3961], ["Si", 0.1667, 0.8333, 0.3961], ["Si", 0.0, 0.0, 0.3961], ["Si", 0.1667, 0.3333, 0.3961], ["Si", 0.3333, 0.6667, 0.3961], ["Si", 0.3333, 0.1667, 0.3961], ["Si", 0.5, 0.5, 0.3961], ["Si", 0.6667, 0.8333, 0.3961], ["Si", 0.5, 1.0, 0.3961], ["Si", 0.6667, 0.3333, 0.3961], ["Si", 0.8333, 0.6667, 0.3961], ["Si", 0.8333, 0.1667, 0.3961], ["C", 0.1667, 0.6667, 0.3817], ["C", 0.3333, 0.0, 0.3817], ["C", 0.1667, 0.1667, 0.3817], ["C", 0.3333, 0.5, 0.3817], ["C", 0.5, 0.8333, 0.3817], ["C", 0.5, 0.3333, 0.3817], ["C", 0.6667, 0.6667, 0.3817], ["C", 0.8333, 0.0, 0.3817], ["C", 0.6667, 0.1667, 0.3817], ["C", 0.8333, 0.5, 0.3817], ["C", 0.0, 0.8333, 0.3817], ["C", 0.0, 0.3333, 0.3817], ["H", 0.1667, 0.6667, 0.3572], ["H", 0.3333, 0.0, 0.3572], ["H", 0.1667, 0.1667, 0.3572], ["H", 0.3333, 0.5, 0.3572], ["H", 0.5, 0.8333, 0.3572], ["H", 0.5, 0.3333, 0.3572], ["H", 0.6667, 0.6667, 0.3572], ["H", 0.8333, 0.0, 0.3572], ["H", 0.6667, 0.1667, 0.3572], ["H", 0.8333, 0.5, 0.3572], ["H", 0.0, 0.8333, 0.3572], ["H", 0.0, 0.3333, 0.3572], ["Si", 0.9975, 0.5012, 0.9998], ["Si", 0.1641, 0.8348, 1.0], ["Si", 0.9994, 0.0022, 0.9998], ["Si", 0.1624, 0.3356, 0.9982], ["Si", 0.3309, 0.6676, 0.9998], ["Si", 0.3302, 0.1679, 0.9999], ["Si", 0.4976, 0.5026, 0.0007], ["Si", 0.6661, 0.8367, 0.0003], ["Si", 0.4973, 0.0034, 0.9991], ["Si", 0.6643, 0.334, 0.9997], ["Si", 0.8334, 0.671, 0.9995], ["Si", 0.8323, 0.1696, 0.0011], ["C", 0.1654, 0.6676, 0.0142], ["C", 0.3315, 0.0026, 0.0142], ["C", 0.1653, 0.1695, 0.0136], ["C", 0.3316, 0.5019, 0.0139], ["C", 0.4985, 0.8354, 0.0134], ["C", 0.4982, 0.3356, 0.0139], ["C", 0.6653, 0.6692, 0.0138], ["C", 0.832, 0.0014, 0.0144], ["C", 0.6645, 0.1689, 0.0143], ["C", 0.8307, 0.5021, 0.0134], ["C", 0.9983, 0.8348, 0.0143], ["C", 0.9981, 0.3353, 0.0145], ["Si", 0.1665, 0.6665, 0.0573], ["Si", 0.333, 0.0006, 0.0573], ["Si", 0.1664, 0.1671, 0.0571], ["Si", 0.3327, 0.5001, 0.0573], ["Si", 0.4996, 0.8336, 0.0572], ["Si", 0.4995, 0.3335, 0.0574], ["Si", 0.6664, 0.6672, 0.0574], ["Si", 0.833, 0.9999, 0.0575], ["Si", 0.666, 0.1671, 0.0574], ["Si", 0.8329, 0.5002, 0.0571], ["Si", 0.9997, 0.8333, 0.0574], ["Si", 0.9999, 0.3336, 0.0574], ["C", 0.1667, 0.5, 0.0718], ["C", 0.3333, 0.8333, 0.0718], ["C", 0.1667, 1.0, 0.0718], ["C", 0.3333, 0.3333, 0.0718], ["C", 0.5, 0.6667, 0.0718], ["C", 0.5, 0.1667, 0.0718], ["C", 0.6667, 0.5, 0.0718], ["C", 0.8333, 0.8333, 0.0718], ["C", 0.6667, 1.0, 0.0718], ["C", 0.8333, 0.3333, 0.0718], ["C", 0.0, 0.6667, 0.0718], ["C", 0.0, 0.1667, 0.0718], ["Si", 0.1667, 0.5, 0.1151], ["Si", 0.3333, 0.8333, 0.1151], ["Si", 0.1667, 1.0, 0.1151], ["Si", 0.3333, 0.3333, 0.1151], ["Si", 0.5, 0.6667, 0.1151], ["Si", 0.5, 0.1667, 0.1151], ["Si", 0.6667, 0.5, 0.1151], ["Si", 0.8333, 0.8333, 0.1151], ["Si", 0.6667, 1.0, 0.1151], ["Si", 0.8333, 0.3333, 0.1151], ["Si", 0.0, 0.6667, 0.1151], ["Si", 0.0, 0.1667, 0.1151], ["C", 0.1667, 0.6667, 0.1295], ["C", 0.3333, 0.0, 0.1295], ["C", 0.1667, 0.1667, 0.1295], ["C", 0.3333, 0.5, 0.1295], ["C", 0.5, 0.8333, 0.1295], ["C", 0.5, 0.3333, 0.1295], ["C", 0.6667, 0.6667, 0.1295], ["C", 0.8333, 0.0, 0.1295], ["C", 0.6667, 0.1667, 0.1295], ["C", 0.8333, 0.5, 0.1295], ["C", 0.0, 0.8333, 0.1295], ["C", 0.0, 0.3333, 0.1295], ["Si", 0.1667, 0.6667, 0.1726], ["Si", 0.3333, 0.0, 0.1726], ["Si", 0.1667, 0.1667, 0.1726], ["Si", 0.3333, 0.5, 0.1726], ["Si", 0.5, 0.8333, 0.1726], ["Si", 0.5, 0.3333, 0.1726], ["Si", 0.6667, 0.6667, 0.1726], ["Si", 0.8333, 0.0, 0.1726], ["Si", 0.6667, 0.1667, 0.1726], ["Si", 0.8333, 0.5, 0.1726], ["Si", 0.0, 0.8333, 0.1726], ["Si", 0.0, 0.3333, 0.1726], ["C", 1.0, 0.5, 0.1869], ["C", 0.1667, 0.8333, 0.1869], ["C", 0.0, 0.0, 0.1869], ["C", 0.1667, 0.3333, 0.1869], ["C", 0.3333, 0.6667, 0.1869], ["C", 0.3333, 0.1667, 0.1869], ["C", 0.5, 0.5, 0.1869], ["C", 0.6667, 0.8333, 0.1869], ["C", 0.5, 1.0, 0.1869], ["C", 0.6667, 0.3333, 0.1869], ["C", 0.8333, 0.6667, 0.1869], ["C", 0.8333, 0.1667, 0.1869], ["Si", 1.0, 0.5, 0.2302], ["Si", 0.1667, 0.8333, 0.2302], ["Si", 0.0, 0.0, 0.2302], ["Si", 0.1667, 0.3333, 0.2302], ["Si", 0.3333, 0.6667, 0.2302], ["Si", 0.3333, 0.1667, 0.2302], ["Si", 0.5, 0.5, 0.2302], ["Si", 0.6667, 0.8333, 0.2302], ["Si", 0.5, 1.0, 0.2302], ["Si", 0.6667, 0.3333, 0.2302], ["Si", 0.8333, 0.6667, 0.2302], ["Si", 0.8333, 0.1667, 0.2302], ["C", 0.1667, 0.6667, 0.2446], ["C", 0.3333, 0.0, 0.2446], ["C", 0.1667, 0.1667, 0.2446], ["C", 0.3333, 0.5, 0.2446], ["C", 0.5, 0.8333, 0.2446], ["C", 0.5, 0.3333, 0.2446], ["C", 0.6667, 0.6667, 0.2446], ["C", 0.8333, 0.0, 0.2446], ["C", 0.6667, 0.1667, 0.2446], ["C", 0.8333, 0.5, 0.2446], ["C", 0.0, 0.8333, 0.2446], ["C", 0.0, 0.3333, 0.2446], ["H", 0.1667, 0.6667, 0.269], ["H", 0.3333, 0.0, 0.269], ["H", 0.1667, 0.1667, 0.269], ["H", 0.3333, 0.5, 0.269], ["H", 0.5, 0.8333, 0.269], ["H", 0.5, 0.3333, 0.269], ["H", 0.6667, 0.6667, 0.269], ["H", 0.8333, 0.0, 0.269], ["H", 0.6667, 0.1667, 0.269], ["H", 0.8333, 0.5, 0.269], ["H", 0.0, 0.8333, 0.269], ["H", 0.0, 0.3333, 0.269], ["Hf", 0.8313, 0.0403, 0.7591], ["Sc", 0.8279, 0.9891, 0.6882], ["O", 0.6608, 0.4524, 0.7798], ["N", 0.176, 0.8326, 0.6673], ["O", 0.3133, 0.8396, 0.8499], ["Hf", 0.6321, 0.1369, 0.6955], ["O", 0.3355, 0.5098, 0.9067], ["O", 0.1671, 0.8343, 0.9632], ["O", 0.6615, 0.015, 0.8465], ["Sc", 0.352, 0.8262, 0.6884], ["O", 0.9774, 0.8429, 0.8985], ["O", 0.8237, 0.6017, 0.7268], ["N", 0.1717, 0.5394, 0.835], ["Sc", 0.3616, 0.1653, 0.8249], ["Sc", 0.0212, 0.3434, 0.6907], ["O", 0.8272, 0.6366, 0.6651], ["O", 0.8351, 0.2568, 0.7772], ["O", 0.6433, 0.1413, 0.9045], ["O", 0.1848, 0.0223, 0.8482], ["Sc", 0.6665, 0.5031, 0.936], ["N", 0.8417, 0.3296, 0.8371], ["O", 0.2755, 0.1527, 0.7346], ["O", 0.6564, 0.3143, 0.6636], ["Sc", 0.1556, 0.2495, 0.7487], ["N", 0.9866, 0.6827, 0.8485], ["O", 0.8228, 0.162, 0.9639], ["O", 0.9956, 0.5003, 0.9627], ["O", 0.0055, 0.5016, 0.6639], ["Sc", 0.8332, 0.4283, 0.7509], ["Hf", 0.8522, 0.1669, 0.8742], ["Sc", 0.496, 0.2911, 0.7496], ["Sc", 0.3184, 0.3365, 0.9357], ["O", 0.3345, 0.6708, 0.961], ["Sc", 0.5011, 0.6769, 0.9311], ["O", 0.9707, 0.1534, 0.7232], ["Sc", 0.4945, 0.0014, 0.8718], ["N", 0.9692, 0.5939, 0.7839], ["O", 0.6687, 0.8311, 0.6646], ["Hf", 0.1518, 0.7191, 0.8106], ["N", 0.4973, 0.0072, 0.9596], ["Hf", 0.1448, 0.843, 0.8776], ["N", 0.4956, 0.3463, 0.9093], ["Hf", 0.1116, 0.4729, 0.9316], ["O", 0.684, 0.0021, 0.7221], ["O", 0.8222, 0.85, 0.8337], ["Hf", 0.0081, 0.3129, 0.8081], ["O", 0.3417, 0.6623, 0.6623], ["Hf", 0.6802, 0.0231, 0.9364], ["N", 0.8107, 0.837, 0.7573], ["Sc", 0.656, 0.4703, 0.6918], ["Sc", 0.8168, 0.7232, 0.8675], ["O", 0.2037, 0.4145, 0.7193], ["N", 0.6518, 0.3001, 0.7232], ["O", 0.007, 0.4928, 0.7223], ["N", 0.4868, 0.6545, 0.8489], ["Hf", 0.487, 0.1703, 0.931], ["Sc", 0.8039, 0.5006, 0.8193], ["Sc", 0.8684, 0.8613, 0.9334], ["Sc", 0.6298, 0.8245, 0.8211], ["O", 0.4995, 0.9933, 0.6625], ["O", 0.3372, 0.9941, 0.9046], ["Hf", 0.3515, 0.5257, 0.812], ["Sc", 0.3711, 0.5235, 0.6916], ["O", 0.6665, 0.8394, 0.9607], ["O", 0.3356, 0.1561, 0.6641], ["Sc", 0.2884, 0.9617, 0.7567], ["O", 0.9962, 0.1739, 0.8444], ["O", 0.4849, 0.8305, 0.9073], ["N", 0.9761, 0.3463, 0.8988], ["Sc", 0.6575, 0.1511, 0.8117], ["O", 0.1177, 0.8991, 0.791], ["N", 0.8247, 0.1687, 0.6691], ["O", 0.52, 0.1606, 0.8441], ["O", 0.8218, 0.6752, 0.9616], ["N", 0.1678, 0.3496, 0.9596], ["O", 0.9937, 0.9971, 0.9629], ["O", 0.8156, 0.0041, 0.9057], ["Sc", 0.6368, 0.6192, 0.7581], ["N", 0.5115, 0.6728, 0.7837], ["Sc", 0.9953, 0.6572, 0.6923], ["O", 0.4995, 0.5075, 0.9614], ["Sc", 0.3052, 0.8258, 0.9362], ["O", 0.1834, 0.357, 0.6635], ["N", 0.1876, 0.4218, 0.7794], ["Sc", 0.4954, 0.4761, 0.8703], ["O", 0.6465, 0.9769, 0.787], ["O", 0.4446, 0.1391, 0.7844], ["N", 0.0141, 0.1325, 0.786], ["O", 0.381, 0.6933, 0.7204], ["Hf", 0.9623, 0.7684, 0.758], ["Sc", 0.3256, 0.6646, 0.8724], ["O", 0.5087, 0.4938, 0.6635], ["Sc", 0.018, 0.009, 0.8217], ["N", 0.1117, 0.842, 0.7254], ["Sc", 0.0042, 0.5003, 0.8671], ["O", 0.4322, 0.987, 0.7216], ["O", 0.5108, 0.4757, 0.725], ["N", 0.2978, 0.7792, 0.775], ["O", 0.651, 0.3324, 0.9614], ["N", 0.1601, 0.6671, 0.9018], ["O", 0.6727, 0.6653, 0.908], ["Hf", 0.1794, 0.0135, 0.6912], ["O", 0.3756, 0.3614, 0.8312], ["Sc", 0.1951, 0.5696, 0.7478], ["Sc", 0.4944, 0.835, 0.7552], ["O", 0.3399, 0.1799, 0.9615], ["O", 0.6841, 0.5251, 0.8521], ["N", 0.0108, 0.9985, 0.6683]]}, "definitions": "The barrier for holes is the channel's valence edge less the insulator's, and that for electrons is the insulator's conduction edge less the channel's. By our own rule, the glass's valence edge passes over one filled level for every 20 anions, which in oxides usually puts it 0.2 to 0.7 eV under the highest, and with nitrogen can put it further. Its conduction edge passes over up to as many empty levels that are spread over fewer than ten atoms.", "run_times": ["r²SCAN and HSE06 on the channel's crystal (8 atoms): 8 s on 16 vCPUs (Intel Xeon).", "melt, quench and vibrations of the glass with PET-MAD, 6 runs (107 atoms): 1,738 to 2,647 s each on 4 vCPUs (AMD EPYC).", "r²SCAN relaxation of the glass in the DFT code, 6 runs (107 atoms): 257 to 616 s each on 16 vCPUs (Intel Xeon).", "levels of the glass in the DFT code, once with HSE06 and twice with dielectric-dependent PBE0, 6 runs (107 atoms): 509 to 854 s each on 16 vCPUs (Intel Xeon).", "melt and quench of the insulator on the channel with PET-MAD, 10 runs (276 atoms): 766 to 2,178 s each on 16 vCPUs (AMD EPYC, Intel Xeon).", "r²SCAN relaxation of the stack in the DFT code, 10 runs (372 atoms): 337 to 952 s each on 16 vCPUs (Intel Xeon)."]}